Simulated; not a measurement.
{"formula": "Ta2RhTe6", "space_group": "C2/m", "property": "Bader charges", "method": {"name": "r²SCAN+rVV10, with Bader's analysis of the density", "program": "our DFT code", "known_error": "In our tests on over 100 crystals, our DFT code's and VASP's mean charges of an element differed by 0.01 e in the median, and by about 0.3 e at most, in perchlorates, where our DFT code's match a calculation with all the electrons."}, "notes": ["Sites are numbered by element in the order of the structure's list, and are given only where an element's atoms differ by 0.05 e or more.", "A Bader charge is not an oxidation state: in a salt it's usually smaller, and in an alloy it also counts how the atoms share the space.", "Our own script averages the atoms' charges, and gives any maximum of the density on a bond between two like atoms of a non-metal or metalloid to those atoms.", "Electrons between the atoms, as in an electride, count as an atom's unless the density has a maximum there.", "The values leave out spin–orbit coupling."], "values": {"mean_charges_e": {"Rh": -0.18, "Ta": 1.17, "Te": -0.36}, "charges_of_unlike_sites_e": {"Te1": -0.62, "Te2": -0.35, "Te3": -0.11}, "mean_basin_volumes_Å3": {"Rh": 17.3, "Ta": 15.9, "Te": 31.5}}, "structure": {"cell": {"a": 15.014, "b": 3.613, "c": 9.091, "beta": 105}, "sites": [["Rh", "2a", 0, 0, 0], ["Ta", "4i", 0.3164, 0, 0.6227], ["Te", "4i", 0.1278, 0, 0.5684], ["Te", "4i", 0.18, 0, 0.1334], ["Te", "4i", 0.4941, 0, 0.2079]], "relaxed_in": "r²SCAN+rVV10", "starting_structure": "a calculated one from the Alexandria database"}, "ground_state": {"method": "r²SCAN+rVV10", "program": "our DFT code", "energy_above_hull_meV_per_atom": 66, "magnetic_order": "none"}, "run_times": {"this_property": ["Our DFT code, r²SCAN+rVV10 single point with Bader charges (9 atoms, 432 k-points): 22 s on 16 vCPUs (AMD EPYC)."]}}